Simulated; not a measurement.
{"formula": "CuSbOSe", "space_group": "Aem2", "property": "Mössbauer parameters", "of": {"nucleus": "121Sb"}, "method": {"name": "r²SCAN", "program": "dft", "known_error": "In our tests its isomer shifts missed 16 measured ones by 0.5 mm/s on average, and its quadrupole couplings missed 83 measured ones of various elements, three of them Sb's, by 10% in the median."}, "notes": ["The parameters are for atoms at rest. Velocities are for the γ ray of 37.13 keV. The coupling is eQVzz, for the ground level's tabulated quadrupole moment Q of −543 mb (Stone, IAEA, INDC(NDS)-0833, 2021).", "The isomer shift is against InSb, from the density at the nucleus by a straight line that is fitted to the measured shifts of 16 sites. In our tests that line put InSb itself at +0.47 mm/s, and not at zero. How well it ranks similar crystals hasn't been tested.", "Spin–orbit coupling is left out, which can move the gradients at and beside Sb. In our tests it moved some heavy elements' by next to nothing, and Bi's in Bi₂Se₃ by over half.", "The remaining notes are on the crystal's structure and ground state.", "r²SCAN puts Cu's and Ag's filled d levels too high, so such a compound's gap is typically 0.6 to 1.1 eV too narrow, and can close."], "structure": {"cell": {"a": 8.858, "b": 5.559, "c": 5.834}, "sites": [["Cu", "4a", 0, 0, 0], ["Sb", "4c", 0.3662, 0.25, 0.1527], ["O", "4b", 0.5, 0, 0.5019], ["Se", "4c", 0.1693, 0.25, 0.7833]], "relaxed_in": "r²SCAN", "starting_structure": "a calculated one from the Open Quantum Materials Database"}, "values": {"sites": {"Sb": {"isomer_shift_mm_per_s": -6.21, "quadrupole_coupling_mm_per_s": 9.13, "Vzz_1e21_V_per_m2": -20.8, "asymmetry": 0.23, "Vzz_axis": "at 45° to its shortest bond (to O)"}}}, "ground_state": {"method": "r²SCAN", "program": "dft", "energy_above_hull_meV_per_atom": 73, "magnetic_order": "none"}, "notes_on_the_results": {"notes": ["By Löwdin's projections, Sb's valence shell holds 1.82 s and 2.00 p electrons, of which the p orbital along the axis of Vzz holds 0.75 electrons, and the two across it 0.63 each on average. These counts move charge from anions to cations, so they compare only between sites with like neighbours, and to about 0.03 electron. In our tests an imbalance of under 0.2 electron followed the gradient poorly. In a few test crystals an s electron was worth about −19 mm/s of shift, and a p electron +1."]}, "run_times": {"this_property": ["r²SCAN single point with electric field gradients (8 atoms, 300 k-points): 21 s on 4 vCPUs (AMD EPYC).", "r²SCAN single point (8 atoms, 300 k-points): 35 s on 4 vCPUs (AMD EPYC).", "Together these used 3.7 vCPU-minutes."]}}